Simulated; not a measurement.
{"series": "Capture at the levels of v_Al in rhombohedral LaAlO₃", "what_changes": "the charge", "about": "These values are gathered from the members' own records, and the series may have further members that aren't given here. A pair of members is compared in the methods that have both. The methods disagree on it if two put it in opposite orders, each by more than any stated margin, and it's otherwise too close to tell if one is within that margin. Signs are counted likewise. A percentage is null where the mean size is within the margin. Agreement between methods doesn't show that they're right.", "quantities": [{"quantity": "the level above the valence band, in eV", "methods_and_checks": ["DFT, in supercells of 120 to 224 sites, with the screened hybrid HSE06, r²SCAN with 1/ε∞ of exact exchange (DD-r²SCAN), the middle-range hybrid HISS and plain r²SCAN. Each has its own band edges and its own curves, along the line between the two charges' minima. A small v is a vacancy. HSE06's levels passed their lab check, missing 55 measured ones, mostly in Si, Ge and GaN, by 0.13 eV on average (10% of the gap), while HISS's and r²SCAN's failed it. HSE06's differences within a host missed by 0.14 eV, nearly their own mean size, its only three in oxides were about 0.4 eV too shallow, and no gate oxide or silicon nitride was checked."], "members": [{"member": "(+2/+1)", "note": "Its own record has further notes. It's outside the gap in r²SCAN. The search for starts, in HSE06 or r²SCAN, met a state well under its own lowest v_Al(+2), at this charge or another, in which the host had rearranged further or another defect had formed. That state wasn't taken as a start. The search for starts, in HSE06 or r²SCAN, met a state well under its own lowest v_Al(+1), at this charge or another, in which the host had rearranged further or another defect had formed. That state wasn't taken as a start.", "HSE06": 0.61, "DD-r²SCAN": 1.08, "HISS": 1.07, "r²SCAN": 0.0}, {"member": "(+1/0)", "note": "Its own record has further notes. The search for starts, in HSE06 or r²SCAN, met a state well under its own lowest v_Al(+1), at this charge or another, in which the host had rearranged further or another defect had formed. That state wasn't taken as a start.", "DD-r²SCAN": 1.2, "HISS": 1.19, "r²SCAN": 0.12}, {"member": "(0/-1)", "note": "-1 is never the stable charge. Its own record has further notes.", "HSE06": 1.16, "DD-r²SCAN": 1.6, "HISS": 1.64, "r²SCAN": 0.48}, {"member": "(-1/-2)", "note": "-1 is never the stable charge. -2 is never the stable charge. Its own record has further notes.", "HSE06": 1.26, "DD-r²SCAN": 1.49, "HISS": 1.79, "r²SCAN": 0.1}, {"member": "(-2/-3)", "note": "-2 is never the stable charge. Its own record has further notes.", "HSE06": 0.86, "DD-r²SCAN": 1.32, "HISS": 1.3, "r²SCAN": 0.34}]}, {"quantity": "the mean of the two charges' relaxation energies, in eV", "methods_and_checks": ["DFT, in supercells of 120 to 224 sites, with the screened hybrid HSE06, r²SCAN with 1/ε∞ of exact exchange (DD-r²SCAN), the middle-range hybrid HISS and plain r²SCAN. Each has its own band edges and its own curves, along the line between the two charges' minima. A small v is a vacancy. These missed their lab check: 20 in HSE06, mostly in GaN, were too large by 0.17 eV on average (53% of their mean), as an offset and not a factor, though changes within a host were good to 28%."], "members": [{"member": "(+2/+1)", "note": "Its own record has further notes. HSE06's, DD-r²SCAN's and r²SCAN's rest on an extended curve.", "DD-r²SCAN": 1.38, "HISS": 1.47, "r²SCAN": 0.71}, {"member": "(+1/0)", "note": "Its own record has further notes. r²SCAN's rests on an extended curve.", "HSE06": 1.26, "DD-r²SCAN": 1.36, "HISS": 1.5, "r²SCAN": 0.87}, {"member": "(0/-1)", "note": "-1 is never the stable charge. Its own record has further notes. HSE06's and r²SCAN's rest on an extended curve.", "HSE06": 1.46, "DD-r²SCAN": 1.53, "HISS": 1.67, "r²SCAN": 1.13}, {"member": "(-1/-2)", "note": "-1 is never the stable charge. -2 is never the stable charge. Its own record has further notes. HSE06's, DD-r²SCAN's, HISS's and r²SCAN's rest on an extended curve.", "HSE06": 3.49, "DD-r²SCAN": 3.65, "HISS": 4.17}, {"member": "(-2/-3)", "note": "-2 is never the stable charge. Its own record has further notes. HISS's and r²SCAN's rest on an extended curve.", "HSE06": 1.14, "DD-r²SCAN": 1.26, "HISS": 1.47, "r²SCAN": 0.42}]}, {"quantity": "the classical barrier to capturing an electron, in eV, where the level is in the gap and the curves give one under 2.5", "methods_and_checks": ["DFT, in supercells of 120 to 224 sites, with the screened hybrid HSE06, r²SCAN with 1/ε∞ of exact exchange (DD-r²SCAN), the middle-range hybrid HISS and plain r²SCAN. Each has its own band edges and its own curves, along the line between the two charges' minima. A small v is a vacancy. These missed their lab check: half of 16 in HSE06 were 0.12 to 2.3 eV where the measured activation energy is under 0.09, so a high one doesn't show that the real capture is slow."], "members": [{"member": "(+2/+1)", "note": "Its own record has further notes. HSE06's, DD-r²SCAN's and HISS's rest on an extended curve."}, {"member": "(+1/0)", "note": "Its own record has further notes. HSE06's, DD-r²SCAN's and HISS's rest on an extended curve."}, {"member": "(0/-1)", "note": "-1 is never the stable charge. Its own record has further notes."}, {"member": "(-1/-2)", "note": "-1 is never the stable charge. -2 is never the stable charge. Its own record has further notes. HSE06's, DD-r²SCAN's, HISS's and r²SCAN's rest on an extended curve.", "HSE06": 0.05, "DD-r²SCAN": 0.02, "r²SCAN": 0.02}, {"member": "(-2/-3)", "note": "-2 is never the stable charge. Its own record has further notes."}]}, {"quantity": "the classical barrier to capturing a hole, in eV, where the level is in the gap and the curves give one under 2.5", "methods_and_checks": ["DFT, in supercells of 120 to 224 sites, with the screened hybrid HSE06, r²SCAN with 1/ε∞ of exact exchange (DD-r²SCAN), the middle-range hybrid HISS and plain r²SCAN. Each has its own band edges and its own curves, along the line between the two charges' minima. A small v is a vacancy. These missed their lab check: half of 16 in HSE06 were 0.12 to 2.3 eV where the measured activation energy is under 0.09, so a high one doesn't show that the real capture is slow."], "members": [{"member": "(+2/+1)", "note": "Its own record has further notes. HSE06's and DD-r²SCAN's rest on an extended curve.", "HSE06": 0.06, "DD-r²SCAN": 0.01, "HISS": 0.02}, {"member": "(+1/0)", "note": "Its own record has further notes. HSE06's, DD-r²SCAN's, HISS's and r²SCAN's rest on an extended curve.", "HSE06": 0.04, "DD-r²SCAN": 0.0, "HISS": 0.01}, {"member": "(0/-1)", "note": "-1 is never the stable charge. Its own record has further notes. HSE06's, DD-r²SCAN's and r²SCAN's rest on an extended curve.", "HSE06": 0.01, "DD-r²SCAN": 0.0, "HISS": 0.0, "r²SCAN": 0.07}, {"member": "(-1/-2)", "note": "-1 is never the stable charge. -2 is never the stable charge. Its own record has further notes. HSE06's and DD-r²SCAN's rest on an extended curve."}, {"member": "(-2/-3)", "note": "-2 is never the stable charge. Its own record has further notes. HSE06's, DD-r²SCAN's, HISS's and r²SCAN's rest on an extended curve.", "HSE06": 0.0, "DD-r²SCAN": 0.01, "HISS": 0.0, "r²SCAN": 0.0}]}]}